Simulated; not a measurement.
{"formula": "TiO2", "space_group": "P4_2/mnm", "property": "surface energy and band edges", "of": {"face": "(1 1 0)", "termination": "O, with Ti2O2 at 1.27 Å beneath it as cut"}, "method": {"name": "r²SCAN on a slab, with HSE06 for the band edges that are marked so", "program": "dft", "known_error": "In our tests on ten faces, ionisation energies were on average 0.4 eV off in HSE06 and 0.8 in r²SCAN, and up to 1.1 and 1.7 too low (MgO), and seven faces' affinities 0.3 and 0.4 eV off on average, and up to 0.9 and 1.2; the surface energy is untested."}, "notes": ["The band edges are the crystal's own, and leave out the face's states in the gap.", "The cut breaks 10.4 Ti–O (1.98 Å) bonds per nm², for the two new faces together.", "The slab is bare and stoichiometric. A learned potential (PET-OMat) chose its cut and starting positions, from which r²SCAN relaxed it, with its middle held. A reconstruction may have been missed.", "The remaining notes are on the crystal's structure and ground state.", "A real form can lie above another if it is made at high pressure or temperature. DFT can also misrank two forms, as r²SCAN puts rutile above anatase, and hcp Co above bcc.", "The gap in r²SCAN is typically 20 to 30% too narrow, by our tests."], "caution": "Some of these results are doubtful; see the notes after them.", "values": {"surface_energy_J_per_m2": 0.73, "ionisation_energy_eV": 7.54, "electron_affinity_eV": 5.32, "ionisation_energy_hse06_eV": 8.31, "electron_affinity_hse06_eV": 4.93, "gap_at_face_eV": 2.07, "empty_surface_states_below_conduction_bottom_eV": 0.15, "tensile_surface_stress_averaged_over_directions_N_per_m": 1.2, "outer_atoms_move_out_from_slab_middle_A": {"O": 0.05}}, "measured": ["The measured ionisation energy is 8.2 eV, on the (110) face, by ultraviolet photoelectron spectroscopy (assessed by Kang and Hybertsen, arXiv:1006.4085, 2010).", "A measured value depends on the face, and on how clean and flat the surface was.", "Measured on TiO2 (rutile, P42/mnm): electron affinity 4 eV.", "Measured on TiO2 (rutile, P42/mnm): electron affinity 3.9 eV (approximate).", "Measured: ionisation energy 8.2 eV ((110) face).", "Measured: ionisation energy 8 eV ((110) face).", "Measured on TiO2 (rutile, P42/mnm): mean surface energy 2.2 J/m² (anhydrous surface).", "Measured on TiO2 (rutile, P42/mnm): mean surface energy 2.2 J/m² (surface enthalpy)."], "structure": {"cell": {"a": 4.597, "c": 2.953}, "sites": [["Ti", "2a", 0, 0, 0], ["O", "4f", 0.3046, 0.3046, 0]], "relaxed_in": "r²SCAN", "starting_structure": "a measured one from the Crystallography Open Database", "slab": {"atoms": 42, "thickness_A": 22.8, "surface_cell": {"a": 2.95, "b": 6.5, "gamma": 90.0}}}, "ground_state": {"method": "r²SCAN", "program": "dft", "energy_above_hull_meV_per_atom": 14, "magnetic_order": "none"}, "notes_on_the_results": {"notes": ["The surface stress isn't converged with thickness: a thinner slab gives 0.9 N/m.", "The remaining notes are on the crystal's structure and ground state.", "The crystal lies 14 meV per atom above another structure of this formula, a measured one (COD 7206075) in space group I4_1/amd."]}, "run_times": {"this_property": ["The learned potential PET-OMat, screening and relaxations of candidate slabs, 3 runs (at most 128 atoms): from 37 s (1 face) to 3.1 min (12 faces) on 16 vCPUs (Intel Xeon), summing to 4.8 min.", "r²SCAN relaxation in a fixed cell, 5 runs (cell with vacuum): from 14 s (30 atoms, 12 k-points, 4 steps) to 1.8 min (48 atoms, 12 k-points, 7 steps) on 16 vCPUs, summing to 4.4 min.", "r²SCAN relaxation in a fixed cell (18 atoms, 24 k-points, cell with vacuum, 8 steps): 2.3 min on 4 vCPUs (Intel Xeon).", "r²SCAN single point, 10 runs: from 4 s (6 atoms, 224 k-points) to 42 s (30 atoms, 28 k-points, cell with vacuum) on 4 vCPUs (Intel Xeon), summing to 3.3 min.", "r²SCAN single point, 2 runs (cell with vacuum): 31 s (42 atoms, 28 k-points) and 35 s (48 atoms, 20 k-points) on 16 vCPUs (Intel Xeon).", "r²SCAN single point with band energies, 3 runs (cell with vacuum): from 27 s (48 atoms, 20 k-points, bands at 28 k-points) to 62 s (42 atoms, 28 k-points, bands at 34 k-points) on 16 vCPUs, summing to 2.3 min.", "r²SCAN single point with band energies, 2 runs (6 atoms, bands at 1 k-point): 2 s (175 k-points) and 3 s (200 k-points) on 4 vCPUs (Intel Xeon).", "HSE06 single point with band energies (6 atoms, 200 k-points, bands at 3 k-points): 1.7 min on 16 vCPUs (Intel Xeon).", "HSE06 single point, 3 runs (cell with vacuum): from 30 s (18 atoms, 15 k-points) to 2.2 min (30 atoms, 9 k-points) on 16 vCPUs (AMD EPYC), summing to 3.7 min.", "Together these used 5.2 vCPU-hours.", "These runs were for 3 cuts of its faces together."]}}